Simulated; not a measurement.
{"formula": "YScN2", "space_group": "P4/mmm", "property": "Seebeck coefficient against doping and temperature", "of": {"carriers": "holes"}, "method": {"name": "Boltzmann equation at a constant relaxation time, on HSE06's bands with spin–orbit coupling, as our own script fitted them to its levels and r²SCAN's", "program": "The DFT code and BoltzTraP2 26.3.1", "known_error": "In our tests on 16 doped crystals with gaps under 1 eV in r²SCAN, it missed 66 measured coefficients by 20 μV/K in the median, and nine in ten by under 70."}, "notes": ["BoltzTraP2 interpolated the bands from 279 k-points that symmetry leaves distinct, and misses further points near the edges by about 1 meV.", "Each mass is that of one parabolic band with as many holes and the same conductivity or Seebeck coefficient. Those are of the holes alone, and count the undoped crystal's own among them.", "The values without an axis are for grains of all orientations side by side.", "While one sign of carrier conducts, the coefficient depends on how the relaxation time changes with energy, and not on its length. The second set of values has scattering in proportion to the density of states, which in doped crystals missed measurements by more, nearly always falling short, and sometimes had the wrong sign.", "Doping only moves the Fermi level in the static crystal's bands, which is crude at 10²¹ per cm³. Phonon drag and polarons are left out, and whether the crystal can be so doped or so heated isn't calculated."], "caution": "Some of these results are doubtful; see the notes after them.", "values": {"net_doping_per_cm3": [1e+18, 1e+19, 1e+20, 1e+21], "seebeck_coefficient_microvolt_per_K": {"300 K": [478, 286, 131, 39], "600 K": [595, 398, 215, 80], "900 K": [553, 463, 273, 120]}, "seebeck_coefficient_with_scattering_by_density_of_states_microvolt_per_K": {"300 K": [400, 212, 77, 15], "600 K": [515, 320, 148, 32], "900 K": [414, 381, 198, 53]}, "seebeck_coefficient_by_axis_microvolt_per_K": {"a": {"300 K": [480, 288, 133, 39], "600 K": [597, 400, 216, 80], "900 K": [553, 464, 274, 119]}, "c": {"300 K": [473, 282, 128, 39], "600 K": [592, 395, 212, 80], "900 K": [553, 461, 272, 122]}}, "conductivity_over_relaxation_time_1e18_per_ohm_m_s": {"300 K": [0.056, 0.55, 5.3, 50], "600 K": [0.053, 0.53, 5.3, 49], "900 K": [0.058, 0.52, 5.1, 48]}, "conductivity_over_relaxation_time_by_axis_1e18_per_ohm_m_s": {"a": {"300 K": [0.053, 0.53, 5.1, 50], "600 K": [0.052, 0.52, 5.2, 49], "900 K": [0.057, 0.51, 5.0, 47]}, "c": {"300 K": [0.061, 0.6, 5.6, 51], "600 K": [0.056, 0.56, 5.5, 50], "900 K": [0.06, 0.54, 5.3, 49]}}, "undoped_seebeck_coefficient_microvolt_per_K": {"600 K": -305, "900 K": -208}, "undoped_seebeck_coefficient_with_scattering_by_density_of_states_microvolt_per_K": {"600 K": -474, "900 K": -363}, "undoped_seebeck_coefficient_by_axis_microvolt_per_K": {"a": {"600 K": -312, "900 K": -211}, "c": {"600 K": -294, "900 K": -201}}, "undoped_conductivity_over_relaxation_time_1e18_per_ohm_m_s": {"600 K": 0.0007, "900 K": 0.031}, "undoped_conductivity_over_relaxation_time_by_axis_1e18_per_ohm_m_s": {"a": {"600 K": 0.00069, "900 K": 0.03}, "c": {"600 K": 0.00072, "900 K": 0.032}}, "undoped_carriers_of_each_sign_per_cm3": {"600 K": 4400000000000000.0, "900 K": 2e+17}, "fermi_level_below_the_valence_band_top_eV": {"300 K": [-0.07, -0.01, 0.08, 0.31], "600 K": [-0.21, -0.09, 0.05, 0.3], "900 K": [-0.37, -0.2, 0.0, 0.28]}, "conductivity_mass_in_electron_masses": {"300 K": [0.51, 0.51, 0.53, 0.56], "600 K": [0.53, 0.53, 0.54, 0.57], "900 K": [0.54, 0.54, 0.55, 0.59]}, "seebeck_mass_in_electron_masses": {"300 K": [0.89, 0.91, 1.1, 1.3], "600 K": [1.1, 1.1, 1.2, 1.4], "900 K": [1.2, 1.2, 1.3, 1.5]}, "highest_power_factor_over_relaxation_time_1e10_W_per_m_K2_s": {"300 K": 9.9, "600 K": 32, "900 K": 70}, "doping_at_that_power_factor_per_cm3": {"300 K": 2e+20, "600 K": 5e+20, "900 K": 1e+21}, "seebeck_coefficient_at_that_power_factor_microvolt_per_K": {"300 K": 92, "600 K": 109, "900 K": 120}, "with_a_coefficient_of_at_least_100_microvolt_per_K": {"highest_power_factor_over_relaxation_time_1e10_W_per_m_K2_s": {"300 K": 9.9}, "doping_at_that_power_factor_per_cm3": {"300 K": 2e+20}, "seebeck_coefficient_at_that_power_factor_microvolt_per_K": {"300 K": 101}}, "gap_of_these_bands_eV": 0.97}, "structure": {"cell": {"a": 3.34, "c": 4.71}, "sites": [["Y", "1a", 0, 0, 0], ["Sc", "1d", 0.5, 0.5, 0.5], ["N", "1b", 0, 0, 0.5], ["N", "1c", 0.5, 0.5, 0]], "relaxed_in": "r²SCAN", "starting_structure": "a calculated one from the Open Quantum Materials Database"}, "ground_state": {"method": "r²SCAN", "program": "dft", "energy_above_hull_meV_per_atom": 97, "magnetic_order": "none"}, "notes_on_the_results": {"notes": ["The bands are r²SCAN's, corrected by a fit to HSE06's own levels at 68 k-points. Near the edges the fit misses a point that is left out of it by about 1 meV, on average.", "The bands have a gap of 0.97 eV, against a gap of 0.41 eV in r²SCAN with spin–orbit coupling.", "Within 0.3 eV of their top, the valence bands have maxima at Γ (one valley, shared by 2 bands) and at Γ (one valley, 0.07 eV lower).", "The undoped crystal's own electrons and holes change the coefficient by 10 μV/K or more up to 10¹⁸ per cm³ at 900 K, and the second set's often at heavier doping and lower temperature too. Those values hang on the gap, and on giving electrons and holes the same relaxation time.", "The undoped values hang on the gap, and the coefficient above all on the assumption that electrons and holes have the same relaxation time. At 600 K they hold only for a perfect crystal, since a real one's defects can outnumber so few carriers. At 300 K the gap is too wide for the sums to give them.", "The highest power factor is sought among the dopings of 10¹⁷ to 10²¹ per cm³ that give the coefficient the carriers' own sign, and leave the Fermi level within 0.5 eV of the gap. At 900 K it is still rising at one of those limits. At 300 K its coefficient is under 100 μV/K in size, so the carriers' own conduction of heat would leave a poor thermoelectric.", "The remaining notes are on the crystal's structure and ground state.", "Another structure of this formula, one from the Materials Project in space group R-3m, lies 39 meV per atom below the crystal.", "In r²SCAN, a gap as narrow as this crystal's is often half the real one, or less."]}, "run_times": {"this_property": ["r²SCAN+SOC single point with band energies, 5 runs (4 atoms, 360 k-points): from 11 s (bands at 44 k-points) to 26 s (bands at 100 k-points) on 4 vCPUs (Intel Xeon), summing to 99 s.", "Gaussian-process model of a hybrid's correction to the bands, 3 runs: 1 to 2 s each on 4 vCPUs (AMD EPYC), summing to 5 s.", "HSE06+SOC single point with band energies, 2 runs (4 atoms, 108 k-points, light settings): 20 s (bands at 20 k-points) and 33 s (bands at 28 k-points) on 16 vCPUs (Intel Xeon).", "BoltzTraP2, band interpolation and Boltzmann transport (4 atoms, 7 bands, 279 irreducible k-points): 27 s on 4 vCPUs (AMD EPYC).", "BoltzTraP2, band interpolation and search for valleys (4 atoms, 7 bands, 279 irreducible k-points): 25 s on 4 vCPUs (AMD EPYC).", "Together these used 25 vCPU-minutes."]}}